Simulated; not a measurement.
{"formula": "Li2Fe(CO3)(PO4)", "space_group": "P-1", "property": "Bader charges", "method": {"name": "r²SCAN+U (U = 2.5 eV on Fe), with Bader's analysis of the density", "program": "our DFT code", "known_error": "In our tests on over 100 crystals, our DFT code's and VASP's mean charges of an element differed by 0.01 e in the median, and by about 0.3 e at most, in perchlorates, where our DFT code's match a calculation with all the electrons."}, "notes": ["Sites are numbered by element in the order of the structure's list, and are given only where an element's atoms differ by 0.05 e or more.", "A Bader charge is not an oxidation state: in a salt it's usually smaller, and in an alloy it also counts how the atoms share the space.", "Our own script averages the atoms' charges, and gives any maximum of the density on a bond between two like atoms of a non-metal or metalloid to those atoms.", "The remaining notes are on the crystal's structure and ground state.", "In our tests on oxides, the gap in r²SCAN with a U missed measured ones by 0.5 eV on average, and was about as often too wide as too narrow.", "r²SCAN+U can choose the wrong magnetic order, or give one to a crystal that really has none."], "structure": {"cell": {"a": 4.968, "b": 6.26, "c": 8.419, "alpha": 95.87, "beta": 92.4, "gamma": 94.46}, "sites": [["Li", "2i", 0.1597, 0.0276, 0.2086], ["Li", "2i", 0.2525, 0.5364, 0.2287], ["Fe", "2i", 0.3084, 0.7507, 0.6481], ["C", "2i", 0.2487, 0.7486, 0.9395], ["P", "2i", 0.2074, 0.2416, 0.5795], ["O", "2i", 0.0466, 0.7108, 0.8304], ["O", "2i", 0.0873, 0.6984, 0.4439], ["O", "2i", 0.2093, 0.7531, 0.0858], ["O", "2i", 0.2085, 0.0556, 0.6837], ["O", "2i", 0.3214, 0.174, 0.415], ["O", "2i", 0.3823, 0.4398, 0.6585], ["O", "2i", 0.4811, 0.7827, 0.8808]], "relaxed_in": "r²SCAN+U (U = 2.5 eV on Fe)", "starting_structure": "a calculated one from the Materials Project"}, "values": {"mean_charges_e": {"Li": 0.92, "Fe": 1.99, "C": 2.37, "P": 3.89, "O": -1.44}, "charges_of_unlike_sites_e": {"O1": -1.3, "O2": -1.53, "O3": -1.37, "O4": -1.53, "O5": -1.54, "O6": -1.54, "O7": -1.27}, "mean_basin_volumes_Å3": {"Li": 3.3, "Fe": 7.7, "C": 3.4, "P": 2.7, "O": 15.4}}, "ground_state": {"method": "r²SCAN+U", "program": "our DFT code", "energy_above_hull_meV_per_atom": 15, "magnetic_order": "antiferromagnetic"}, "run_times": {"this_property": ["Our DFT code, r²SCAN+U single point with Bader charges (48 atoms, 84 k-points, spin-polarised): 94 s on 16 vCPUs (Intel Xeon)."]}}